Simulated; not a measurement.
{"formula": "V2CAs", "space_group": "P6_3/mmc", "property": "vacancy", "of": {"defect": "As vacancy", "charge": 0}, "method": {"name": "r²SCAN supercell, relaxed in a fixed cell", "program": "dft", "known_error": "In 25 pure metals the vacancy's energy was 0.3 eV from the measured one on average and up to 1.1 eV off; no alloy or metallic compound was checked, and of magnetic compounds only two oxides, whose O vacancies were 0.3 and 0.9 eV too high."}, "notes": ["It is in a supercell of 72 atoms that repeats every 9.3 Å.", "In the compound the chemical potential of As is at most its element's, and wherever it is lower, the vacancy costs less by as much."], "structure": {"cell": {"a": 3.11, "c": 11.243}, "sites": [["V", "4f", "1/3", "2/3", 0.5915], ["C", "2a", 0, 0, 0], ["As", "2c", "1/3", "2/3", 0.25]], "relaxed_in": "r²SCAN", "starting_structure": "a calculated one from the Materials Project"}, "values": {"formation_energy_with_its_atom_put_in_its_element_eV": 1.48, "the_same_with_no_atom_moved_eV": 1.77, "element_as": "black As (space group Cmce, not its usual form)", "change_of_net_moment_muB": 0.0}, "ground_state": {"method": "r²SCAN", "program": "dft", "energy_above_hull_meV_per_atom": 12, "magnetic_order": "none"}, "notes_on_the_results": {"notes": ["Relaxing moves the nearest atoms: 6 V by 0.06 Å outwards.", "A learned potential (PET-OMat) gave DFT its first guess, and found no other low minimum by pushing the atoms around this vacancy."]}, "run_times": {"this_property": ["The learned potential PET-OMat, relaxations of a supercell with a vacancy (71 atoms, 1 defect position): 28 s on 16 vCPUs (Intel Xeon).", "r²SCAN relaxation in a fixed cell, 2 runs (3×3×3 k-mesh, 4 steps): 38 s (72 atoms) and 41 s (71 atoms) on 16 vCPUs (AMD EPYC).", "r²SCAN single point, 4 runs (71 atoms): from 23 s (3×3×3 k-mesh) to 1.8 min (245 k-points) on 16 vCPUs (AMD EPYC), summing to 4.5 min.", "r²SCAN single point, 2 runs (8 atoms): 5 s (243 k-points) and 7 s (2,205 k-points) on 4 vCPUs.", "Together these used 1.7 vCPU-hours.", "Its runs, timed or not, include those on the perfect crystal, but not any shared ones behind its element's energy."]}}